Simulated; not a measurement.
{"formula": "RbErZnS3", "space_group": "Cmcm", "property": "relaxed structure and formation energy", "method": {"name": "r²SCAN+rVV10", "program": "our DFT code"}, "notes": ["A learned potential took the relaxation's first steps, and DFT finished it. No distortion of lower symmetry was looked for, except any that an order of spins or orbitals brings, so the crystal may be unstable against one.", "The hull is built from a list of measured and predicted phases of these elements, in the same method. Most of those were relaxed by a learned potential and then loosely by DFT, which in a few left the potential's cell as it was.", "A label such as S1 counts that element's sites, in the structure's order.", "The formation energy is relative to bcc Rb, hcp Er (taken without spin, though weak 5d moments would lower that metal by about 20 meV per atom in r²SCAN with 4f frozen), hcp Zn and orthorhombic S₈.", "Our list of phases has no other structure of this formula, so none was compared.", "Er is calculated as trivalent, with its 4f electrons held in the core, so their moment and levels are left out. Its PAW file is pslibrary's, regenerated with an added f projector that was set by agreement with VASP.", "Holding 4f in the core leaves false steps in formation energy from one lanthanide to the next. The energy above the hull mostly cancels these steps. A frozen 4f shell overstates the lanthanides' contraction. In our r²SCAN tests against measured cells, insulators' volumes were typically 2% too large with Pr or Nd and 1 to 2% too small with Dy to Tm, against 0.5% too large with Y, La or Lu.", "The gap in r²SCAN+rVV10 is usually too narrow, but the 4f levels that are left out, above all Pr's and Tb's, can really lie inside a wide gap, and make the real one narrower still."], "values": {"formation_energy_eV_per_atom": -1.776, "energy_above_hull_meV_per_atom": 2, "band_gap_eV": 3.04, "gap_is_direct": false, "least_direct_gap_eV": 3.13, "density_g_per_cm3": 4.63, "volume_Å3_per_atom": 24.74, "magnetic_order_without_4f_moments": "none", "dimensions_of_bonding": 3, "is_polar": false, "nearest_neighbours_Å": {"Zn–S": 2.29, "Er–S": 2.71, "Rb–S": 3.33}, "neighbours": {"Rb": "8 S (2 at 3.33, 4 at 3.43 and 2 at 3.66 Å)", "Er": "6 S (4 at 2.71 and 2 at 2.72 Å) [ErS₆ octahedron, angles 87 to 93°]", "Zn": "4 S (2 at 2.29 and 2 at 2.42 Å) [ZnS₄ tetrahedron, angles 107 to 119°]", "S1": "2 Zn at 2.42 Å (109° apart), 2 Er at 2.72 Å and 2 Rb at 3.33 Å", "S2": "1 Zn at 2.29 Å, 2 Er at 2.71 Å and 3 Rb (2 at 3.43 and 1 at 3.66 Å)"}, "shortest_distances_of_other_pairs_Å": {"Er–Zn": 3.31, "Rb–Zn": 3.73, "Rb–Rb": 3.94, "Er–Er": 3.94, "Zn–Zn": 3.94}, "lowest_mixture_of_other_formulas": [{"formula": "RbErS2", "space_group": "R-3m", "share_of_atoms": 0.667, "formation_energy_eV_per_atom": -2.182, "structure_is_from": "the Materials Project"}, {"formula": "ZnS", "space_group": "F-43m", "share_of_atoms": 0.333, "formation_energy_eV_per_atom": -0.973, "structure_is_from": "the Materials Project"}], "energy_above_that_mixture_meV_per_atom": 2}, "structure": {"cell": {"a": 3.939, "b": 14.511, "c": 10.389}, "sites": [["Rb", "4c", 0, 0.2591, 0.25], ["Er", "4a", 0, 0, 0], ["Zn", "4c", 0, 0.5405, 0.25], ["S", "4c", 0, 0.9441, 0.25], ["S", "8f", 0, 0.379, 0.5601]], "relaxed_in": "r²SCAN+rVV10", "before_relaxation": {"source": "a calculated one, made by putting other elements into a structure from the Materials Project or the Crystallography Open Database and relaxing it with the learned potential PET-OMat", "space_group": "Cmcm", "cell": {"a": 3.989, "b": 14.969, "c": 10.513}, "sites": [["Rb", "4c", 0, 0.2574, 0.25], ["Er", "4a", 0, 0, 0], ["Zn", "4c", 0, 0.5372, 0.25], ["S", "4c", 0, 0.9432, 0.25], ["S", "8f", 0, 0.3832, 0.5613]]}}, "notes_on_the_results": {"notes": ["Through its 6 S, Er shares edges with 2 Er and 4 Zn, and corners with 2 Er (Er–S–Er 145°). Through its 4 S, Zn shares edges with 4 Er, and corners with 2 Zn (Zn–S–Zn 109°). That count leaves out Rb.", "No moments survive from a start with parallel spins.", "The band gap is indirect, from Γ to the zone-boundary point k = (0, 1, 0). The least direct gap lies at the zone-boundary point k = (0, 1, 0). Here k is in the reciprocal axes of the conventional cell."], "on_the_method": {"known_error": "On compounds with a large volume per atom in our tests, it missed measured formation enthalpies by 0.06 eV per atom and volumes by 1.7% on average. Its competing phases and elements may have used any of our builds. Put on one zero, their energies agreed within 0.13 meV per atom in nine of ten, but about one magnetic run in fifty ended in another state."}}, "run_times": {"relaxation_and_ground_state": ["The learned potential PET-OMat, first guess at the structure, which DFT may not use (12 atoms): 5 s on 4 vCPUs (Intel Xeon).", "Our DFT code, r²SCAN+rVV10 single point, 2 runs (12 atoms): 15 s (48 k-points, spin-polarised) and 22 s (144 k-points) on 4 vCPUs (Intel Xeon).", "Our DFT code, r²SCAN+rVV10 relaxation (12 atoms, 48 k-points, 6 steps): 10 s on 16 vCPUs (Intel Xeon).", "Our DFT code, r²SCAN+rVV10 single point with band energies (12 atoms, 48 k-points, bands at 66 k-points): 5 s on 16 vCPUs (AMD EPYC).", "Our DFT code, r²SCAN+rVV10 single point with band energies (12 atoms, 48 k-points, bands at 16 k-points): 14 s on 4 vCPUs (Intel Xeon).", "Together these used 7.7 vCPU-minutes."]}}